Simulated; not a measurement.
{"formula": "Ba4PAt3", "space_group": "Cmmm", "property": "electric field gradients and quadrupole couplings", "method": {"name": "r²SCAN+rVV10", "program": "dft", "known_error": "In our tests on 74 crystals, 83 quadrupole couplings of various elements lay typically 10% from the measured ones, and within 25% four times in five, though small ones can be far off."}, "notes": ["The gradients are for atoms at rest. Vzz is the tensor's principal value of largest size. A coupling is the size of eQVzz/h, for the isotope's tabulated quadrupole moment Q (Stone, IAEA, INDC(NDS)-0833, 2021). A site's number counts its element's sites in the structure's order.", "Spin–orbit coupling is left out, which can move the gradients at and beside At. In our tests it moved some heavy elements' by next to nothing, and Bi's in Bi₂Se₃ by over half.", "We haven't compared a gradient at At1 and At2 with measurement, so the known error doesn't cover it.", "The remaining notes are on the crystal's structure and ground state.", "Nearly all the compounds of At from which the hull is built are copies of like elements' compounds, so a missing competing phase is likelier than usual.", "Spin–orbit coupling, left out unless a result names it, is strong in At. In our r²SCAN tests it raised four astatides' formation energies by 0.2 eV per At atom, lowered KAtF₄'s by as much, and narrowed the astatides' gaps by up to 0.9 eV."], "caution": "Some of these results are doubtful; see the notes after them.", "structure": {"cell": {"a": 10.144, "b": 14.025, "c": 4.831}, "sites": [["Ba", "4g", 0.2934, 0, 0], ["Ba", "4j", 0, 0.2753, 0.5], ["P", "2c", 0.5, 0, 0.5], ["At", "2d", 0, 0, 0.5], ["At", "4e", 0.25, 0.25, 0]], "relaxed_in": "r²SCAN+rVV10", "starting_structure": "a guess, made by putting other elements into another crystal's structure, with its cell estimated from like compounds, by learned potentials and a fit to DFT's volumes"}, "values": {"sites": {"Ba1": {"Vzz_1e21_V_per_m2": 6.21, "asymmetry": 0.66, "Vzz_axis": "along b (towards a neighbouring At)", "isotope": "137Ba", "quadrupole_coupling_size_MHz": 35.4, "highest_NQR_line_MHz": 18.9}, "Ba2": {"Vzz_1e21_V_per_m2": -5.93, "asymmetry": 0.13, "Vzz_axis": "along b (towards a neighbouring P)", "isotope": "137Ba", "quadrupole_coupling_size_MHz": 33.9, "highest_NQR_line_MHz": 17.0}, "P": {"Vzz_1e21_V_per_m2": -0.53, "asymmetry": 0.82}, "At1": {"Vzz_1e21_V_per_m2": -6.58, "asymmetry": 0.4}, "At2": {"Vzz_1e21_V_per_m2": -4.0, "asymmetry": 0.66}}}, "ground_state": {"method": "r²SCAN+rVV10", "program": "dft", "energy_above_hull_meV_per_atom": 12, "magnetic_order": "none"}, "notes_on_the_results": {"notes": ["At P, At1 and At2, a coarser mesh of k-points may change the gradient by up to a quarter, or by 0.04 × 10²¹ V/m² where it is small.", "Where the asymmetry is near 1, Vzz's sign and axis say little."]}, "run_times": {"this_property": ["r²SCAN+rVV10 single point with electric field gradients, 2 runs (8 atoms): 46 s (600 k-points) and 75 s (1,152 k-points) on 16 vCPUs (Intel Xeon)."]}}